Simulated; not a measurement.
{"reaction": "Ni(acac)2 → Ni(acac) + acac", "what": "Loss of acac from bis(acetylacetonato)nickel as a radical, in the gas", "ligands": {"acac": "acetylacetonato"}, "about": "Each species is calculated as one uncharged molecule in vacuum, in its lowest form found, whatever its form in a real solid, liquid or vapour. Molecules are chosen to fill series, and some have never been made.", "series": ["Loss of acac from M(acac)2 as a radical, in the gas", "Loss of X from NiX2 as a radical, in the gas"], "method": {"program": "The DFT code, in Gaussian basis sets, with all electrons and scalar relativity (X2C).", "structures": "Shapes, conformers and spins were searched with the learned potential OrbMol-v2. The lowest few of each spin were then relaxed in PBE0-D3(BJ), which also gave the harmonic vibrations. That used x2c-TZVPPall on C and H, and the energies' basis on other atoms.", "energies": "Single points on those structures, each with a search for lower electronic states, in x2c-TZVPPall (quadruple zeta from K on) with added diffuse functions, and with no counterpoise correction. Open shells are unrestricted, and so is a singlet where that lowers it. Each species has the spin that is lowest in ωB97M-V, which is the main method. ωB97M(2) is a double hybrid. Its second-order term can fail badly for a partly filled d shell, above all in the first row.", "CCSD(T)": "On restricted Hartree–Fock orbitals, in x2c-TZVPPall, plus MP2's change on going to x2c-QZVPPall with added diffuse functions. Hf to Hg instead have cc-pwCVTZ-PP and cc-pwCVQZ-PP, with core potentials. The valence is correlated, with any shells just under it, and the rest is frozen. It isn't extrapolated to a complete basis.", "thermal_terms": "An ideal gas at 1 bar, of rigid rotors with PBE0-D3(BJ)'s unscaled harmonic vibrations. The entropy of modes under about 100 cm⁻¹ is damped by Grimme's formula. Only one conformer counts, so entropies and free energies of floppy molecules are rough. All the methods share these terms, and the spin–orbit shift.", "charges_and_bond_orders": "Intrinsic charges and spin populations come from the DFT code's own form of intrinsic atomic orbitals, and bond orders are Wiberg–Mayer indices in similar orbitals.", "spin_orbit_coupling": "Only degenerate radicals' first-order lowering is counted, from their PBE0 orbitals, or for a free atom from the DFT code's built-in PBE atom."}, "check_against_measurements": "This reaction counts as unchecked, as the check had too few cases like it. On 30 measured transition metals' bond enthalpies (nearly all to F, Cl or methyl, and none of them to Zr or Hf), ωB97M-V is off by a mean of 18 kJ/mol (4.8%), and passes the marks that were set beforehand.", "check_of_the_search": "Of 139 random reactions that were searched again, with 2.5 times the effort and other random starts, 0 of 263 species and 2 of 32 saddles came out over 4 kJ/mol lower. The largest fall in a barrier was 41 kJ/mol (13%). The reaction enthalpies moved by a mean of 0.1 kJ/mol (0.04%). That leaves out 1 whose repeat hadn't ended.", "doubts": ["Some of these results are doubtful; see the notes after them."], "products_less_reactants": {"enthalpy_at_298_K_kJ_per_mol": {"ωB97M-V": 362.6, "PBE0-D3(BJ)": 360.3, "r²SCAN-D4": 395.8, "ωB97M(2)": 373.9, "CCSD(T)": 380.6}, "agreement": "The 5 values agree on its sign. They span 35 kJ/mol, or 10% of ωB97M-V's.", "its_parts_kJ_per_mol": {"ωB97M-V electronic energy": 375.8, "spin–orbit shift": 0.0, "PBE0-D3(BJ) zero-point energy": -15.6, "heating to 298 K": 2.3}, "PBE0-D3(BJ)_entropy_at_298_K_J_per_mol_K": 229, "ωB97M-V_Gibbs_energy_at_1_bar_kJ_per_mol": {"298 K": 294, "500 K": 246, "700 K": 198}, "D3(BJ)_dispersion's_part_of_PBE0's_value_kJ_per_mol": 12.0}, "the_broken_bond_in_PBE0-D3(BJ)": {"ligand": "acac", "binds": "by 2 of its 2 possible donor atoms", "distances_Å": {"Ni–O": [1.856, 1.857]}, "sum_of_those_bonds'_orders": 0.74, "ligand's_intrinsic_charge_e": -0.55, "ligand's_Bader_charge_e": -0.59, "electronic_energy_to_part_the_unrelaxed_fragments_kJ_per_mol": 451, "their_relaxation_afterwards_kJ_per_mol": {"the rest": -18, "the ligand": -60}}, "repeat_with_ωB97M-V's_structures": {"reaction": {"enthalpy_at_298_K_kJ_per_mol": {"ωB97M-V": 362.5, "PBE0-D3(BJ)": 361.3, "r²SCAN-D4": 399.2, "ωB97M(2)": 376.9}, "change_from_the_first_kJ_per_mol": {"ωB97M-V electronic energy": -0.6, "zero-point energy": 0.6}}}, "ceilings_on_the_rate": {"method": "A rough ceiling, as no path was searched: the equilibrium constant, times the rate at which the two products would rejoin if every collision of hard spheres 5 Å across did so, and at most kT/h. A barrier to rejoining, a change of spin or the need to line up makes the real rate lower, perhaps by powers of ten. It's the forward rate alone, in the high-pressure limit, so a small molecule at a reactor's pressure can be far slower, and a surface far faster. The rates aren't checked against measurements, and an error of 10 kJ/mol changes one 8-fold at 300 °C. The methods share their entropies, whose error can be tenfold too, and isn't in the spread.", "200 °C": {"log10_of_the_rate_per_s": {"ωB97M-V": -18.2, "PBE0-D3(BJ)": -17.9, "r²SCAN-D4": -21.8, "ωB97M(2)": -19.4, "CCSD(T)": -20.2}, "spread_across_methods_in_powers_of_ten": 3.9, "in_ωB97M-V": {"set_by": "the products' parting", "ΔH_kJ_per_mol": 362, "log10_of_the_prefactor_of_exp(−ΔH/RT)_per_s": 21.7}}, "300 °C": {"log10_of_the_rate_per_s": {"ωB97M-V": -11.2, "PBE0-D3(BJ)": -11.0, "r²SCAN-D4": -14.2, "ωB97M(2)": -12.2, "CCSD(T)": -12.8}, "spread_across_methods_in_powers_of_ten": 3.2, "in_ωB97M-V": {"set_by": "the products' parting", "ΔH_kJ_per_mol": 361, "log10_of_the_prefactor_of_exp(−ΔH/RT)_per_s": 21.7}}, "400 °C": {"log10_of_the_rate_per_s": {"ωB97M-V": -6.3, "PBE0-D3(BJ)": -6.1, "r²SCAN-D4": -8.8, "ωB97M(2)": -7.1, "CCSD(T)": -7.7}, "spread_across_methods_in_powers_of_ten": 2.8, "in_ωB97M-V": {"set_by": "the products' parting", "ΔH_kJ_per_mol": 360, "log10_of_the_prefactor_of_exp(−ΔH/RT)_per_s": 21.6}}}, "species": [{"species": "Ni(acac)2", "name": "bis(acetylacetonato)nickel", "formula": "C10H14NiO4", "spin": "singlet", "⟨S²⟩_in_ωB97M-V": 0.188, "spins_tried": ["singlet", "triplet"], "electronic_energies_of_other_low_spins_over_this_one_kJ_per_mol": {"triplet": {"ωB97M-V": 3.9, "PBE0-D3(BJ)": 0.8, "r²SCAN-D4": 22.3, "ωB97M(2)": 45.3}}, "starts_relaxed": {"by the learned potential": 66, "by DFT, until clearly higher": 3}, "in_PBE0-D3(BJ)": {"bonds_to_the_centre": [{"ligand": "acac", "count": 2, "binds": "by 2 of its 2 possible donor atoms", "distances_Å": {"Ni–O": [1.856, 1.857]}, "sum_of_those_bonds'_orders": 0.74, "ligand's_intrinsic_charge_e": -0.55}], "angles_degrees": {"O–Ni–O": [86, 94, 180]}, "centre's_charge_e": {"intrinsic": 1.1, "Bader": 1.18}, "centre's_intrinsic_spin_population": 0.0, "dipole_moment_D": 0.0, "highest_filled_level_eV": -6.22, "orbital_gap_eV": 5.15, "zero_point_energy_kJ_per_mol": 597.7, "entropy_at_298_K_J_per_mol_K": 535, "strongest_harmonic_infrared_bands_[cm⁻¹,km/mol]": [[1455, 253], [1474, 139], [1516, 269], [1580, 781], [1645, 1052]], "atoms_Å": "Ni 0.000 0.000 0.000; C -1.939 -2.473 2.697; C -1.668 -1.755 1.410; O -0.634 -1.025 1.412; C -2.529 -1.920 0.326; C -2.327 -1.277 -0.894; C -3.289 -1.493 -2.022; O -1.368 -0.493 -1.153; H -2.831 -3.093 2.644; H -2.052 -1.740 3.498; H -1.077 -3.093 2.949; H -3.384 -2.570 0.436; H -3.713 -0.532 -2.320; H -4.092 -2.177 -1.754; H -2.748 -1.886 -2.884; C 1.942 2.467 -2.699; C 1.669 1.751 -1.412; O 0.634 1.024 -1.414; C 2.531 1.914 -0.328; C 2.328 1.274 0.894; C 3.291 1.492 2.022; O 1.368 0.493 1.155; H 2.842 3.075 -2.650; H 2.039 1.735 -3.503; H 1.087 3.101 -2.943; H 3.388 2.561 -0.439; H 2.751 1.900 2.878; H 3.703 0.530 2.331; H 4.101 2.165 1.749"}}, {"species": "Ni(acac)", "name": "(acetylacetonato)nickel", "formula": "C5H7NiO2", "spin": "doublet", "⟨S²⟩_in_ωB97M-V": 0.769, "spins_tried": ["doublet", "quartet"], "starts_relaxed": {"by the learned potential": 30, "by DFT, until clearly higher": 2}, "in_PBE0-D3(BJ)": {"bonds_to_the_centre": [{"ligand": "acac", "count": 1, "binds": "by 2 of its 2 possible donor atoms", "distances_Å": {"Ni–O": [1.843, 1.844]}, "sum_of_those_bonds'_orders": 0.74, "ligand's_intrinsic_charge_e": -0.67}], "angles_degrees": {"O–Ni–O": [109]}, "centre's_charge_e": {"intrinsic": 0.67, "Bader": 0.7}, "centre's_intrinsic_spin_population": 0.91, "dipole_moment_D": 0.66, "highest_filled_level_eV": -5.39, "orbital_gap_eV": 4.05, "zero_point_energy_kJ_per_mol": 296.4, "entropy_at_298_K_J_per_mol_K": 391, "strongest_harmonic_infrared_bands_[cm⁻¹,km/mol]": [[1446, 277], [1470, 76], [1501, 146], [1562, 388], [1609, 292]], "atoms_Å": "Ni 0.000 0.000 0.000; C 3.782 0.503 -1.349; C 2.537 -0.070 -0.740; O 1.529 0.707 -0.748; C 2.576 -1.376 -0.225; C 1.546 -2.110 0.383; C 1.834 -3.505 0.855; O 0.354 -1.712 0.584; H 4.621 -0.189 -1.315; H 4.049 1.422 -0.823; H 3.580 0.775 -2.387; H 3.526 -1.883 -0.308; H 2.865 -3.802 0.676; H 1.165 -4.201 0.346; H 1.617 -3.575 1.923"}}, {"species": "acac", "name": "the neutral radical of the acetylacetonato ligand", "formula": "C5H7O2", "smiles": "CC(=O)C=C(C)[O]", "spin": "doublet", "⟨S²⟩_in_ωB97M-V": 0.77}], "notes_on_the_results": {"doubts": ["In ωB97M-V, Ni(acac)2 is a mixture of spins (⟨S²⟩ is 0.19, against 0.00 for a pure singlet), and its energy isn't corrected for that.", "In ωB97M-V the triplet of Ni(acac)2 is only 4 kJ/mol higher, which is too little to be sure of its spin.", "The DFT code warned of Ni(acac)2 in r²SCAN-D4 (unstable start), so that method's value is less sure."]}, "run_times": ["search over shapes, conformers and spins, with the learned potential OrbMol-v2, 3 runs (14 to 29 atoms): 49 to 463 s each on 4 vCPUs (AMD EPYC).", "PBE0-D3(BJ) relaxations and vibrations, in the DFT code (29 atoms): 1,256 s on 16 vCPUs (AMD EPYC).", "single points in four functionals, with PBE0's charges and bond orders, in the DFT code, 3 runs (29 atoms): 294 to 892 s each on 16 vCPUs (AMD EPYC, Intel Xeon).", "PBE0-D3(BJ) relaxations and vibrations, in the DFT code (15 atoms): 283 s on 8 vCPUs (AMD EPYC).", "single points in four functionals, with PBE0's charges and bond orders, in the DFT code, 2 runs (15 atoms): 212 to 310 s each on 8 vCPUs (AMD EPYC).", "PBE0-D3(BJ) relaxations and vibrations, in the DFT code (14 atoms): 62 s on 4 vCPUs (AMD EPYC).", "single points in four functionals, with PBE0's charges and bond orders, in the DFT code, 2 runs (14 atoms): 60 to 94 s each on 4 vCPUs (AMD EPYC).", "CCSD(T) in a triple-zeta basis, and MP2 in a quadruple-zeta one, in the DFT code (29 atoms): 113 s on one H100.", "CCSD(T) in a triple-zeta basis, and MP2 in a quadruple-zeta one, in the DFT code, in which at least one calculation stopped for want of memory (15 atoms): 266 s on 16 vCPUs (AMD EPYC).", "CCSD(T) in a triple-zeta basis, and MP2 in a quadruple-zeta one, in the DFT code (15 atoms): 1,069 s on 32 vCPUs (AMD EPYC).", "CCSD(T) in a triple-zeta basis, and MP2 in a quadruple-zeta one, in the DFT code (14 atoms): 330 s on 16 vCPUs (AMD EPYC).", "PBE0-D3(BJ) single points of the two unrelaxed fragments, in the DFT code (15 atoms): 16 s on 8 vCPUs (AMD EPYC).", "ωB97M-V relaxation and vibrations, in the DFT code (29 atoms): 680 s on 32 vCPUs (AMD EPYC).", "ωB97M-V relaxation and vibrations, in the DFT code (15 atoms): 447 s on 16 vCPUs (AMD EPYC).", "ωB97M-V relaxation and vibrations, in the DFT code (14 atoms): 146 s on 8 vCPUs (AMD EPYC)."]}